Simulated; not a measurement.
{"formula": "Sc2HfSb3", "space_group": "I4/mmm", "property": "Mössbauer parameters", "of": {"nucleus": "121Sb"}, "method": {"name": "r²SCAN+rVV10", "program": "dft", "known_error": "In our tests its isomer shifts missed 16 measured ones by 0.5 mm/s on average, and its quadrupole couplings missed 83 measured ones of various elements, three of them Sb's, by 10% in the median."}, "notes": ["The parameters are for atoms at rest. Velocities are for the γ ray of 37.13 keV. The coupling is eQVzz, for the ground level's tabulated quadrupole moment Q of −543 mb (Stone, IAEA, INDC(NDS)-0833, 2021). A site's number counts its element's sites in the structure's order.", "The isomer shift is against InSb, from the density at the nucleus by a straight line that is fitted to the measured shifts of 16 sites. In our tests that line put InSb itself at +0.47 mm/s, and not at zero. How well it ranks similar crystals hasn't been tested.", "Spin–orbit coupling is left out, which can move the gradients at and beside Hf and Sb. In our tests it moved some heavy elements' by next to nothing, and Bi's in Bi₂Se₃ by over half."], "caution": "Some of these results are doubtful; see the notes after them.", "values": {"sites": {"Sb1": {"isomer_shift_mm_per_s": 1.73, "quadrupole_coupling_mm_per_s": 0.57, "Vzz_1e21_V_per_m2": -1.29, "asymmetry": 0, "Vzz_axis": "along c (towards a neighbouring Sc)"}, "Sb2": {"isomer_shift_mm_per_s": 1.5, "quadrupole_coupling_mm_per_s": -0.08}}, "mean_isomer_shift_mm_per_s": 1.58}, "structure": {"cell": {"a": 4.118, "c": 17.449}, "sites": [["Sc", "4e", 0, 0, 0.3324], ["Hf", "2a", 0, 0, 0], ["Sb", "2b", 0, 0, 0.5], ["Sb", "4e", 0, 0, 0.1654]], "relaxed_in": "r²SCAN+rVV10", "starting_structure": "a calculated one from the Alexandria database"}, "ground_state": {"method": "r²SCAN+rVV10", "program": "dft", "energy_above_hull_meV_per_atom": 48, "magnetic_order": "none"}, "notes_on_the_results": {"notes": ["At Sb1, a coarser mesh of k-points changes the quadrupole coupling by 0.04 mm/s.", "At Sb2, a coarser mesh of k-points changes the quadrupole coupling by 0.03 mm/s.", "So its gradient, in 10²¹ V/m², isn't given as a value: Vzz = +0.171 along c (along its bonds to Hf and Sc) and η = 0.", "By Löwdin's projections, Sb1's valence shell holds 1.53 s and 3.89 p electrons, of which the p orbital along the axis of Vzz holds 1.31 electrons, and the two across it 1.29 each on average; Sb2's valence shell holds 1.58 s and 4.04 p electrons, of which the p orbital along the axis of Vzz holds 1.34 electrons, and the two across it 1.35 each on average. These counts move charge from anions to cations, so they compare only between sites with like neighbours, and to about 0.03 electron. In our tests an imbalance of under 0.2 electron followed the gradient poorly. In a few test crystals an s electron was worth about −19 mm/s of shift, and a p electron +1."]}, "run_times": {"this_property": ["r²SCAN+rVV10 single point with electric field gradients, 2 runs (6 atoms): 10 s (1,600 k-points) and 22 s (2,700 k-points) on 16 vCPUs.", "r²SCAN+rVV10 single point (6 atoms, 576 k-points): 20 s on 4 vCPUs (AMD EPYC).", "Together these used 9.9 vCPU-minutes."]}}